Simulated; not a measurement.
{"formula": "AuAlSe2", "space_group": "P2_1/m", "property": "orbital make-up of the electronic states", "method": {"name": "r²SCAN+rVV10, with Löwdin's projections of the states", "program": "our DFT code", "known_error": "In our tests on 61 crystals, our DFT code and VASP agreed within 0.05 eV on a centre and 1 point on a share nine times in ten, but another choice of orbitals often changes a share by 10 to 60% of itself, and typically moves a centre by 0.1 eV, or by 0.3 for an early metal's d and 0.7 for a metal's p."}, "notes": ["Our DFT code projects the states on free atoms' orbitals, made orthogonal by Löwdin's method, and our own script averages over energy, so counts and shares are approximate.", "A shell's centre is the mean energy of the middle 80% of its filled states, over all its element's atoms, and its marks are the means around their 10% and 90% points. Its count includes its share of the bonds, so a formally empty shell has one too.", "Energies are from the Fermi level, and states are counted down to −12 eV, or −17 for Al 3p and Se 4p. A shell may have gaps between its marks, so its centre is a mean and needn't be a level. Weight in a distant band can pull a mark far out, and the centre too.", "Densities of states are of both spins, and are converged to about 5%, except beside narrow peaks and in dips. Those at the Fermi level are averaged over about 0.1 eV, so beside a steep edge they take in its tail.", "The rest of the states lies in shells that aren't named, such as most elements' outer s, or in no orbital, as between the atoms. Most metals' empty p shells aren't projected on, so their neighbours' counts and shares take in part of that weight.", "These states are calculated without spin–orbit coupling, which would split Au 5d and Se 4p."], "caution": "The crystal's structure or ground state is in some doubt; see the notes after the results.", "structure": {"cell": {"a": 7.669, "b": 3.783, "c": 7.954, "beta": 116.75}, "sites": [["Au", "2e", 0.1064, 0.25, 0.1155], ["Al", "2e", 0.5228, 0.25, 0.85], ["Se", "2e", 0.6961, 0.25, 0.1961], ["Se", "2e", 0.6949, 0.25, 0.6704]], "relaxed_in": "r²SCAN+rVV10", "starting_structure": "a calculated one from the Alexandria database"}, "values": {"filled_shells": {"Au 5d": {"electrons_per_atom": 9.5, "centre_eV": -4.67, "lower_mark_eV": -6.6, "upper_mark_eV": -3.1}, "Al 3p": {"electrons_per_atom": 1.7, "centre_eV": null, "lower_mark_eV": null, "upper_mark_eV": -3.2}, "Se 4p": {"electrons_per_atom": 4.5, "centre_eV": -4.18, "lower_mark_eV": -6.9, "upper_mark_eV": -2.1}}, "states_at_the_fermi_level_per_eV_per_atom": 0.062, "mean_states_per_eV_per_atom_in_ranges_from_the_fermi_level": {"−1.5 to 0 eV": 0.11, "−0.3 to 0 eV": 0.04, "0 to 0.3 eV": 0.078, "0 to 1.5 eV": 0.18}, "shares_at_the_fermi_level_percent": {"Se 4p": 49, "Au 5d": 26, "Al 3p": 3, "the rest": 22}, "states_at_the_fermi_level_per_eV_per_atom_of_its_element": {"Au 5d": 0.064, "Al 3p": 0.007, "Se 4p": 0.061}}, "ground_state": {"method": "r²SCAN+rVV10", "program": "our DFT code", "energy_above_hull_meV_per_atom": 90, "magnetic_order": "none"}, "notes_on_the_results": {"notes": ["Part of Al 3p lies far down, among the s bands, which pull its lower mark down to −14.7 eV, and can pull its centre too, which comes out at −7.61 eV, so neither is given as a value.", "Within 1.5 eV of the Fermi level the density of states, per eV and atom and averaged over about 0.1 eV, is highest (0.39) at +1.25 eV. Within 1.5 eV of the Fermi level it is lowest (0.038) at −0.15 eV.", "The remaining notes are on the crystal's structure and ground state.", "Another structure of this formula, one built by analogy with a form of AuAlTe₂, in space group Ibam, lies 89 meV per atom below the crystal."]}, "run_times": {"this_property": ["Our DFT code, r²SCAN+rVV10 single point with density of states (8 atoms, 225 k-points, 1,700-point k-mesh for the density of states): 29 s on 16 vCPUs (AMD EPYC)."]}}